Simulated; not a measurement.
{"formula": "Zn2V2O7", "space_group": "C2/m", "property": "spin–orbit splittings at the band edges", "method": {"name": "r²SCAN with spin–orbit coupling", "program": "dft", "known_error": "In our tests on 11 semiconductors with no atom heavier than tellurium, r²SCAN's split-off energies were typically 5% under the measured ones (in Carrier and Wei, arXiv:cond-mat/0403409), while its gaps are usually too narrow, and its spin splittings have had only one test against measurement (Sakano et al., arXiv:1205.3005)."}, "notes": ["The bands, and so the gap, were made self-consistent with spin–orbit coupling, with no atom moved.", "The crystal has an inversion, which with time reversal keeps every level twofold, so no band's spins are split.", "Coordinates of k are in the reciprocal axes of the conventional cell.", "The remaining notes are on the crystal's structure and ground state.", "In our tests on thirteen oxides of pentavalent V, the gap in r²SCAN was from 13% narrower than the measured one to 30% wider, and more often wider."], "values": {"r²SCAN_gap_without_the_coupling_eV": 2.4, "r²SCAN_gap_with_the_coupling_eV": 2.4, "valence_top_at": "zone-boundary point k = (0, 0, 0.5)", "conduction_bottom_at": "zone-boundary point k = (0, 1, 0)", "valence_spin_splitting_meV": 0, "valence_spin_splitting_coefficient_α_eV_Å": 0, "conduction_spin_splitting_meV": 0, "conduction_spin_splitting_coefficient_α_eV_Å": 0}, "structure": {"cell": {"a": 6.577, "b": 8.435, "c": 4.98, "beta": 105.4}, "sites": [["Zn", "4g", 0, 0.3146, 0], ["V", "4i", 0.2352, 0, 0.4004], ["O", "2c", 0, 0, 0.5], ["O", "4i", 0.4223, 0, 0.7234], ["O", "8j", 0.2223, 0.1672, 0.2091]], "relaxed_in": "r²SCAN", "starting_structure": "a calculated one from the Materials Project"}, "ground_state": {"method": "r²SCAN", "program": "dft", "energy_above_hull_meV_per_atom": 23, "magnetic_order": "none"}, "notes_on_the_results": {"notes": ["Without the coupling, neither edge is a threefold level that lies clear of the other bands, so no split-off energy is given.", "The remaining notes are on the crystal's structure and ground state.", "The crystal lies 23 meV per atom above another structure of this formula, one from the Materials Project in space group C2/c."]}, "run_times": {"this_property": ["r²SCAN+SOC single point with band energies (11 atoms, 80 k-points, with a search for the band edges): 97 s on 16 vCPUs (AMD EPYC)."]}}